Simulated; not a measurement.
{"formula": "AgCd2AlO4", "space_group": "I-42m", "property": "point defect", "of": {"defect": "Co on Al's site"}, "method": {"name": "HSE06 supercell at one k-point, with the atoms held where r²SCAN left them after a search in PBEsol, and corrected for its size", "program": "VASP 6.6.1, with our DFT code for the band gap and the permittivities, and pydefect 0.10.1 for the correction", "known_error": "Twelve levels of V to Ni in five semiconductors, none an oxide or halide, lay 0.2 eV too near the valence band on average and up to 0.75."}, "notes": ["Charges from +2 to −2 were calculated, in a supercell of 64 atoms whose images lie 10.2 Å apart. There, at one mean-value k-point, away from Γ, VASP relaxed 26 defect structures with PBEsol, and then, with r²SCAN, the best at each charge that the defect held. A relaxation stops, often at its first step in the second functional, once it is predicted to gain under 4 meV more in the first or 8 meV in the second, and that gain is counted. One that runs out of steps may have up to 50 meV left. The size correction (after Kumagai and Oba) uses a static permittivity of 9.7 to 19.1 by axis.", "Where Co has a partly filled d or f shell, its levels are less sure, since its structures and spins come from semilocal functionals, and a hybrid too can misplace such a shell.", "An electron that might trap itself beside it wasn't sought. Only the nearest neighbours are listed, so longer bonds may be left out.", "The remaining notes are on the crystal's structure and ground state.", "r²SCAN puts Cu's and Ag's filled d levels too high, so such a compound's gap is typically 0.8 to 1.5 eV too narrow, and can close."], "structure": {"cell": {"a": 5.116, "c": 8.756}, "sites": [["Ag", "2a", 0, 0, 0], ["Cd", "4d", 0, 0.5, 0.25], ["Al", "2b", 0, 0, 0.5], ["O", "8i", 0.2011, 0.2011, 0.3854]], "relaxed_in": "r²SCAN", "starting_structure": "a calculated one from the Alexandria database"}, "values": {"host_band_gap_eV": 1.36, "stable_charges": [1, 0], "transition_levels": [{"charges": "+1/0", "above_valence_band_eV": 0.44, "below_conduction_band_eV": 0.92}]}, "ground_state": {"method": "r²SCAN", "program": "our DFT code", "energy_above_hull_meV_per_atom": 93, "magnetic_order": "none"}, "notes_on_the_results": {"notes": ["VASP then ran HSE06 on three of the defect's structures and on the perfect cell, with the atoms held. Those are the states that were stable in r²SCAN or might become so, with any other spin that lay lowest in PBEsol but that neither of the two could hold, and the hybrid hasn't tested any other charge. The valence-band top is the perfect cell's highest level, moved by r²SCAN's step from its k-point to the true top, and the gap of 1.4 eV is HSE06's by our DFT code.", "As the Fermi level rises through the gap, the defect's charge goes from +1 to 0. (+1/0) lies 0.44 eV above the valence-band top and 0.92 eV below the conduction-band bottom. No negative state was found to be stable in the gap.", "Counting from the valence-band top, the study from r²SCAN's energies, in the same gap, has (+1/0) at 1.16 eV.", "At a charge of 0, with four unpaired electrons and 80% of the atoms' spin on one Co, it has 4 O at 1.85 Å, where Al had 4 O at 1.77 Å. At a charge of +1, with five unpaired electrons and 67% of the atoms' spin on one Co, it has 4 O at 1.81 Å, where Al had 4 O at 1.77 Å."]}, "run_times": {"this_property": ["Our DFT code, r²SCAN single point (8 atoms, 75 k-points): 6 s on 4 vCPUs (AMD EPYC).", "Our DFT code, HSE06 single point with band energies (8 atoms, 147 k-points, bands at 2 k-points): 8.9 min on 16 vCPUs (AMD EPYC).", "Our DFT code, r²SCAN single point with band energies (8 atoms, 6×6×6 k-mesh, bands at 4 k-points): 7 s on 4 vCPUs (AMD EPYC).", "Our DFT code, r²SCAN DFPT Γ-point phonons, permittivity and Born charges with their ground state (8 atoms, 300 k-points, 9×9×9 k-mesh for the density and further k-points of its own for the field's response): 67 s on 16 vCPUs (AMD EPYC).", "Our DFT code, r²SCAN DFPT Γ-point phonons with their ground state (8 atoms, 12×12×12 k-mesh): 79 s on 16 vCPUs (AMD EPYC).", "pydefect, finite-size charge corrections, 31 runs: 2 to 3 s each on 4 vCPUs (AMD EPYC), summing to 78 s.", "Its runs, timed or not, include those on the perfect crystal, and the semilocal search for the defect's structures."]}}